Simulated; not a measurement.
{"formula": "SbOF3", "space_group": "P2_1/c", "property": "spin–orbit splittings at the band edges", "method": {"name": "r²SCAN with spin–orbit coupling", "program": "dft", "known_error": "In our tests on 11 semiconductors with no atom heavier than tellurium, r²SCAN's split-off energies were typically 5% under the measured ones (in Carrier and Wei, arXiv:cond-mat/0403409), while its gaps are usually too narrow, and its spin splittings have had only one test against measurement (Sakano et al., arXiv:1205.3005)."}, "notes": ["The bands, and so the gap, were made self-consistent with spin–orbit coupling, with no atom moved.", "The crystal has an inversion, which with time reversal keeps every level twofold, so no band's spins are split.", "Coordinates of k are in the reciprocal axes of the conventional cell.", "The remaining notes are on the crystal's structure and ground state.", "The gap of a halide in r²SCAN+rVV10 is typically 25 to 35% too narrow, by our tests."], "caution": "The crystal's structure or ground state is in some doubt; see the notes after the results.", "values": {"r²SCAN_gap_without_the_coupling_eV": 3.06, "r²SCAN_gap_with_the_coupling_eV": 3.07, "valence_top_at": "near k = (0, 0.46, 0)", "conduction_bottom_at": "Γ", "valence_spin_splitting_meV": 0, "valence_spin_splitting_coefficient_α_eV_Å": 0, "conduction_spin_splitting_meV": 0, "conduction_spin_splitting_coefficient_α_eV_Å": 0}, "structure": {"cell": {"a": 7.83, "b": 4.695, "c": 10.001, "beta": 133.47}, "sites": [["Sb", "4e", 0.1522, 0.0183, 0.4643], ["O", "4e", 0.1176, 0.7159, 0.1052], ["F", "4e", 0.0993, 0.2492, 0.769], ["F", "4e", 0.3572, 0.7094, 0.9784], ["F", "4e", 0.3812, 0.219, 0.1371]], "relaxed_in": "r²SCAN+rVV10", "starting_structure": "a calculated one from the Alexandria database"}, "ground_state": {"method": "r²SCAN+rVV10", "program": "dft", "energy_above_hull_meV_per_atom": 59, "magnetic_order": "none"}, "notes_on_the_results": {"notes": ["Without the coupling, neither edge is a threefold level that lies clear of the other bands, so no split-off energy is given.", "The remaining notes are on the crystal's structure and ground state.", "The crystal's relaxation moved far from the starting structure.", "Another structure of this formula, one built by analogy with a form of IOF₃, in space group P2_12_12_1, whose strongest bonds, judged by their lengths, form a three-dimensional network, lies 54 meV per atom below the crystal."]}, "run_times": {"this_property": ["r²SCAN single point (20 atoms, 36 k-points): 14 s on 4 vCPUs (Intel Xeon).", "r²SCAN single point (20 atoms, 144 k-points): 15 s on 16 vCPUs (Intel Xeon).", "r²SCAN single point with band energies (20 atoms, 36 k-points, bands at 64 k-points): 11 s on 16 vCPUs (Intel Xeon).", "r²SCAN single point with band energies, 2 runs (20 atoms, 36 k-points): 10 s (bands at 9 k-points) and 11 s (bands at 16 k-points) on 4 vCPUs (Intel Xeon).", "r²SCAN+SOC single point with band energies (20 atoms, 36 k-points, with a search for the band edges over many further k-points): 23 s on 16 vCPUs (Intel Xeon).", "Together these used 15 vCPU-minutes."]}}